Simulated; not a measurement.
{"formula": "BaCo10As6", "space_group": "Pnma", "property": "electric field gradients and quadrupole couplings", "method": {"name": "r²SCAN", "program": "dft", "known_error": "In our tests on 74 crystals, none a known magnet or with a U, 83 quadrupole couplings lay typically 10% from the measured ones, but small ones can be far off, and in four salts with nearly degenerate d orbitals Fe's Mössbauer splittings were mostly 1.6 to 3 times too large."}, "notes": ["The gradients are for atoms at rest. Vzz is the tensor's principal value of largest size. A coupling is the size of eQVzz/h, for the isotope's tabulated quadrupole moment Q (Stone, IAEA, INDC(NDS)-0833, 2021). A site's number counts its element's sites in the structure's order.", "The gradients are those of the magnetic state, whose order, uneven filling of the orbitals or slight distortion can give a site a gradient or an asymmetry that the structure's symmetry forbids. Where it makes a site's atoms differ, the largest is given. An NQR line leaves out the hyperfine field of that order, which would split it.", "The remaining notes are on the crystal's structure and ground state.", "r²SCAN puts the magnetic metals Cr, Fe and Co too low in energy beside many of their compounds, so one that has been made can seem unstable, most of all where that element is among its competing phases.", "r²SCAN can give a metal moments that are too large, or that the real one lacks, and can choose the wrong order."], "caution": "Some of these results are doubtful; see the notes after them.", "structure": {"cell": {"a": 16.304, "b": 6.81, "c": 8.983}, "sites": [["Ba", "4c", 0.2499, 0.25, 0.0405], ["Co", "4c", 0.0414, 0.25, 0.818], ["Co", "4c", 0.2023, 0.25, 0.6552], ["Co", "4c", 0.2972, 0.25, 0.4193], ["Co", "4c", 0.4378, 0.25, 0.2416], ["Co", "8d", 0.0653, 0.0062, 0.2836], ["Co", "8d", 0.0706, 0.059, 0.5693], ["Co", "8d", 0.0736, 0.5628, 0.0073], ["As", "4c", 0.0428, 0.25, 0.0859], ["As", "4c", 0.1577, 0.25, 0.4094], ["As", "4c", 0.3423, 0.25, 0.6678], ["As", "4c", 0.4563, 0.25, 0.9801], ["As", "8d", 0.1489, 0.0058, 0.7901]], "relaxed_in": "r²SCAN", "starting_structure": "a measured one from the Crystallography Open Database"}, "values": {"sites": {"Ba": {"Vzz_1e21_V_per_m2": -6.67, "asymmetry": 0.88, "isotope": "137Ba", "quadrupole_coupling_size_MHz": 38.1, "highest_NQR_line_MHz": 21.4}, "Co1": {"Vzz_1e21_V_per_m2": 6.77, "asymmetry": 0.23, "isotope": "59Co", "quadrupole_coupling_size_MHz": 68.8, "highest_NQR_line_MHz": 14.7}, "Co2": {"Vzz_1e21_V_per_m2": -1.3, "asymmetry": 0.85, "isotope": "59Co", "quadrupole_coupling_size_MHz": 13.2, "highest_NQR_line_MHz": 2.61}, "Co3": {"Vzz_1e21_V_per_m2": -2.44, "asymmetry": 0.23, "isotope": "59Co", "quadrupole_coupling_size_MHz": 24.8, "highest_NQR_line_MHz": 5.29}, "Co4": {"Vzz_1e21_V_per_m2": 3.11, "asymmetry": 0.12, "isotope": "59Co", "quadrupole_coupling_size_MHz": 31.6, "highest_NQR_line_MHz": 6.76}, "Co5": {"Vzz_1e21_V_per_m2": -2.85, "asymmetry": 0.65, "isotope": "59Co", "quadrupole_coupling_size_MHz": 28.9, "highest_NQR_line_MHz": 5.92}, "Co6": {"Vzz_1e21_V_per_m2": -1.67, "asymmetry": 0.42, "isotope": "59Co", "quadrupole_coupling_size_MHz": 17.0, "highest_NQR_line_MHz": 3.57}, "Co7": {"Vzz_1e21_V_per_m2": -2.62, "asymmetry": 0.78, "isotope": "59Co", "quadrupole_coupling_size_MHz": 26.6, "highest_NQR_line_MHz": 5.33}, "As1": {"Vzz_1e21_V_per_m2": 6.26, "asymmetry": 0.27, "Vzz_axis": "at 89° to its shortest bond (to Co)", "isotope": "75As", "quadrupole_coupling_size_MHz": 47.1, "highest_NQR_line_MHz": 23.8}, "As2": {"Vzz_1e21_V_per_m2": -6.55, "asymmetry": 0.8, "Vzz_axis": "along a (towards a neighbouring Co)", "isotope": "75As", "quadrupole_coupling_size_MHz": 49.3, "highest_NQR_line_MHz": 27.1}, "As3": {"Vzz_1e21_V_per_m2": -5.4, "asymmetry": 0.92, "Vzz_axis": "at 30° to its shortest bond (to Co)", "isotope": "75As", "quadrupole_coupling_size_MHz": 40.6, "highest_NQR_line_MHz": 23.0}, "As4": {"Vzz_1e21_V_per_m2": 9.28, "asymmetry": 0.38, "Vzz_axis": "at 80° to its shortest bond (to Co)", "isotope": "75As", "quadrupole_coupling_size_MHz": 69.8, "highest_NQR_line_MHz": 35.7}, "As5": {"Vzz_1e21_V_per_m2": -6.62, "asymmetry": 0.73, "Vzz_axis": "towards a neighbouring Co", "isotope": "75As", "quadrupole_coupling_size_MHz": 49.8, "highest_NQR_line_MHz": 27.0}}}, "ground_state": {"method": "r²SCAN", "program": "dft", "energy_above_hull_meV_per_atom": 60, "magnetic_order": "antiferromagnetic"}, "notes_on_the_results": {"notes": ["By Löwdin's projections, As2's p orbital along the axis of Vzz holds 1.31 electrons, and the two across it 1.26 each on average; As4's p orbital along the axis of Vzz holds 1.22 electrons, and the two across it 1.29 each on average; As5's p orbital along the axis of Vzz holds 1.28 electrons, and the two across it 1.25 each on average. These counts move charge from anions to cations, so they compare only between sites with like neighbours, and to about 0.03 electron. In our tests an imbalance of under 0.2 electron followed the gradient poorly.", "At Ba, Co1, Co2, Co3, Co4, Co5, Co6 and Co7, a coarser mesh of k-points may change the gradient by up to a quarter, or by 0.04 × 10²¹ V/m² where it is small.", "Where the asymmetry is near 1, Vzz's sign and axis say little."]}, "run_times": {"this_property": ["r²SCAN single point with electric field gradients (68 atoms, 96 k-points, spin-polarised): 38 min on 32 vCPUs (Intel Xeon).", "r²SCAN single point with electric field gradients (68 atoms, 60 k-points, spin-polarised): 42 min on 16 vCPUs (Intel Xeon).", "r²SCAN single point (68 atoms, 108 k-points, spin-polarised): 26 min on 32 vCPUs (Intel Xeon).", "Together these used 45 vCPU-hours."]}}